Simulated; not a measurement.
{"formula": "TiRh5As", "space_group": "P4/mmm", "property": "optical response and colour of a metal", "method": {"name": "r²SCAN", "program": "dft", "known_error": "In our tests on 21 metals, its reflectance near 633 nm missed the measured one by 4 percentage points in the median, but by 19 to 28 in copper, TiN and AuAl₂, and in an earlier test by 38 in VN."}, "notes": ["The spectrum is that of independent particles, without local fields or spin–orbit coupling. The free electrons' damping isn't calculated, but taken as 0.1 eV. The transitions between bands are smeared by 0.1 eV, and their lifetimes, which would smooth peaks and dips, are left out.", "A reflectance is a flat surface's at normal incidence, and the colour is that of its mirror reflection in daylight. They and ε are means over polarisations. The film is free-standing and has that mean ε, and the sunlight is AM1.5G. The sphere is far smaller than the wavelength, and a value for a range is a mean over photon energy. The dip is the lowest clear local minimum from 390 to 750 nm, and its place is only rough.", "The lowest plasmon is taken as the first energy at which ε₁ rises through zero with an ε₂ under 2, or under 5 if that zero is sharp. The strongest peak of energy loss can lie far higher. Over 8 eV ε₁ often grazes zero, so the plasmon can be many eV wide, and another zero could have counted. Its energy hasn't been tested against measurement."], "structure": {"cell": {"a": 3.902, "c": 6.728}, "sites": [["Ti", "1a", 0, 0, 0], ["Rh", "1c", 0.5, 0.5, 0], ["Rh", "4i", 0, 0.5, 0.277], ["As", "1d", 0.5, 0.5, 0.5]], "relaxed_in": "r²SCAN", "starting_structure": "a calculated one from the Alexandria database"}, "values": {"unscreened_plasma_energy_of_free_electrons_eV": 4.77, "least_unscreened_plasma_energy_over_polarisations_eV": 4.49, "polarisation_of_plasmon_and_onset": "along c", "lowest_plasmon_eV": 22.73, "interband_onset_eV": null, "reflectance_percent": {"450 nm": 65, "550 nm": 58, "633 nm": 53, "650 nm": 53}, "permittivity_at_633_nm": {"ε1": 12, "ε2": 27}, "dip_in_reflectance": {"wavelength_nm": 690, "reflectance_percent": 52}, "interband_ε2": {"0.5 eV": 50, "0.75 eV": 45, "1 eV": 41, "1.25 eV": 37, "1.5 eV": 25, "2 eV": 27, "3 eV": 28, "5 eV": 7.6}, "colour_CIELAB": {"L*": 81, "a*": -2, "b*": -7, "C*": 7}, "sunlight_absorbed_by_an_opaque_piece_percent": 38, "daylight_through_a_10_nm_film_percent": 12, "width_of_hyperbolic_range_eV": 0.0, "absorption_of_a_small_sphere_in_water_um2_per_um3": {"400 to 700 nm": 7.1, "700 to 1350 nm": 4.4}, "mean_interband_ε2_from_800_to_2500_nm": 39}, "ground_state": {"method": "r²SCAN", "program": "dft", "energy_above_hull_meV_per_atom": 43, "magnetic_order": "none"}, "notes_on_the_results": {"notes": ["The free electrons' plasma energy is 4.77 eV (4.5 across c and 5.3 along c). The plasmon is given for light polarised along c, where the crystal conducts best. That polarisation's ε₁ first rises through zero at 1.66 eV, but with an ε₂ of 17 that is too damped to count as a plasmon. The lowest zero that is sharp, or has little loss, is the plasmon at 22.73 eV.", "Up to 8 eV, the mean ε₂ of the transitions between bands has a local peak of 43 at 2.5 eV. For light polarised along c, the ε₂ of the transitions between bands is already over 1 at 0.3 eV, the lowest energy that is looked at, so no onset is given. A clear window, in which it stays under 1 just above the plasmon, is looked for only where the plasmon lies under 5 eV.", "At 633 nm, by axis, ε is 15 + 32i across c and 7.6 + 17i along c. Depending on the polarisation, it reflects 57% across c and 46% along c, a contrast of 10 points by the unrounded values.", "Between 0.5 and 5 eV, a small sphere of it in water absorbs with its most prominent peak at 1.68 eV, where its cross-section for each volume is 6.8 μm² per μm³ and ε is 0.70 + 17i for the polarisation that absorbs most. By 5 eV that cross-section has risen further, to 65. The sphere's plasmon needs ε₁ near −3.5 and a small ε₂.", "From 0.66 eV to 1.21 eV, ε₁ is negative for one polarisation and positive for another, and that is the widest of several such stretches. But to count as hyperbolic it has to be larger in size than ε₂ in both, and no such range is 0.05 eV wide. Within that stretch it comes nearest at 0.96 eV, where ε is 15 + 46i across c and −30 + 36i along c."]}, "run_times": {"this_property": ["r²SCAN single point with independent-particle optics (7 atoms, 576 k-points, 119 bands, k·p interpolation between the k-points): 55 s on 4 vCPUs (AMD EPYC)."]}}